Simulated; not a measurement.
{"formula": "Mn4ZnC2As", "space_group": "P-6m2", "property": "orbital make-up of the electronic states", "method": {"name": "r²SCAN, with Löwdin's projections of the states", "program": "our DFT code", "known_error": "In our tests on 61 crystals, our DFT code and VASP agreed within 0.05 eV on a centre and 1 point on a share nine times in ten, but another choice of orbitals often changes a share by 10 to 60% of itself, and typically moves a centre by 0.1 eV, or by 0.3 for an early metal's d and 0.7 for a metal's p."}, "notes": ["Our DFT code projects the states on free atoms' orbitals, made orthogonal by Löwdin's method, and our own script averages over energy, so counts and shares are approximate.", "A shell's centre is the mean energy of the middle 80% of its filled states, over all its element's atoms, and its marks are the means around their 10% and 90% points. Its count includes its share of the bonds, so a formally empty shell has one too.", "In our tests against measurement (in arXiv:1505.05245 and arXiv:2007.11150), r²SCAN put the d states of Zn and Cd 1.6 to 3.2 eV too high.", "Energies are from the Fermi level, and states are counted down to −12 eV, or −17 for Zn 3d, C 2p, As 4s and As 4p. A shell may have gaps between its marks, so its centre is a mean and needn't be a level. Weight in a distant band can pull a mark far out, and the centre too.", "Densities of states are of both spins, and are converged to about 5%, except beside narrow peaks and in dips. Those at the Fermi level are averaged over about 0.1 eV, so beside a steep edge they take in its tail.", "The rest of the states lies in shells that aren't named, such as most elements' outer s, or in no orbital, as between the atoms. Most metals' empty p shells aren't projected on, so their neighbours' counts and shares take in part of that weight.", "The remaining notes are on the crystal's structure and ground state.", "r²SCAN can give a metal moments that are too large, or that the real one lacks, and can choose the wrong order."], "caution": "The crystal's structure or ground state is in some doubt; see the notes after the results.", "values": {"filled_shells": {"Mn 3d": {"electrons_per_atom": 5.7, "centre_eV": -2.82, "lower_mark_eV": -5.5, "upper_mark_eV": -0.8}, "Zn 3d": {"electrons_per_atom": 10.0, "centre_eV": -7.22, "lower_mark_eV": -7.5, "upper_mark_eV": -6.9}, "C 2p": {"electrons_per_atom": 3.5, "centre_eV": -5.03, "lower_mark_eV": -6.9, "upper_mark_eV": -2.3}, "As 4s": {"electrons_per_atom": 1.6, "centre_eV": -12.22, "lower_mark_eV": -14.6, "upper_mark_eV": -7.3}, "As 4p": {"electrons_per_atom": 3.7, "centre_eV": -4.75, "lower_mark_eV": null, "upper_mark_eV": -1.4}}, "states_at_the_fermi_level_per_eV_per_atom": 0.27, "mean_states_per_eV_per_atom_in_ranges_from_the_fermi_level": {"−1.5 to 0 eV": 0.58, "−0.3 to 0 eV": 0.43, "0 to 0.3 eV": 0.17, "0 to 1.5 eV": 0.59}, "shares_at_the_fermi_level_percent": {"Mn 3d": 73, "As 4p": 4, "C 2p": 3, "As 4s": 1, "the rest": 18}, "states_at_the_fermi_level_per_eV_per_atom_of_its_element": {"Mn 3d": 0.39, "Zn 3d": 0.008, "C 2p": 0.032, "As 4s": 0.031, "As 4p": 0.092}}, "structure": {"cell": {"a": 2.986, "c": 11.757}, "sites": [["Mn", "2g", 0, 0, 0.348], ["Mn", "2h", "1/3", "2/3", 0.1749], ["Zn", "1a", 0, 0, 0], ["C", "2i", "2/3", "1/3", 0.2524], ["As", "1d", "1/3", "2/3", 0.5]], "relaxed_in": "r²SCAN", "starting_structure": "a calculated one from the Open Quantum Materials Database"}, "ground_state": {"method": "r²SCAN", "program": "our DFT code", "energy_above_hull_meV_per_atom": 148, "magnetic_order": "antiferromagnetic", "kind_of_order_is_decided_in_this_method": false}, "notes_on_the_results": {"notes": ["Part of As 4p lies far down, among the s bands, which pull its lower mark down to −8.5 eV, so that isn't given as a value.", "Within 1.5 eV of the Fermi level the density of states, per eV and atom and averaged over about 0.1 eV, is highest (1.05) at +1.25 eV. Within 1.5 eV of the Fermi level it is lowest (0.14) at +0.15 eV.", "The remaining notes are on the crystal's structure and ground state.", "The magnetic order is undecided, since the lowest states are too close to rank with confidence.", "Against the structure on which the magnetic orders were first compared, the lowest one's relaxation strains the crystal by up to 2.0% and shifts atoms by up to 0.04 Å."]}, "run_times": {"this_property": ["Our DFT code, r²SCAN single point with density of states (16 atoms, 588 k-points, 1,875-point k-mesh for the density of states, spin-polarised): 1.8 min on 16 vCPUs (Intel Xeon)."]}}